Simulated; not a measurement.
{"formula": "C7H9N", "space_group": "C2/c", "property": "Bader charges", "method": {"name": "r²SCAN+rVV10, with Bader's analysis of the density", "program": "our DFT code", "known_error": "In our tests on over 100 crystals, our DFT code's and VASP's mean charges of an element differed by 0.01 e in the median, and by about 0.3 e at most, in perchlorates, where our DFT code's match a calculation with all the electrons."}, "notes": ["Sites are numbered by element in the order of the structure's list, and are given only where an element's atoms differ by 0.05 e or more.", "A Bader charge is not an oxidation state: in a salt it's usually smaller, and in an alloy it also counts how the atoms share the space.", "Our own script averages the atoms' charges, and gives any maximum of the density on a bond between two like atoms of a non-metal or metalloid to those atoms.", "The remaining notes are on the crystal's structure and ground state.", "In a crystal of molecules, the gap in r²SCAN+rVV10 was typically 35 to 45% narrower than by G₀W₀ in our tests."], "values": {"mean_charges_e": {"C": 0.13, "H": 0.04, "N": -1.31}, "charges_of_unlike_sites_e": {"C1": -0.07, "C2": 0.54, "C3": -0.02, "C4": -0.02, "H1": 0.11, "H2": 0.04, "H3": 0.04, "H4": 0.02, "H5": 0.04}, "mean_basin_volumes_Å3": {"C": 9.9, "H": 6.4, "N": 16.4}}, "structure": {"cell": {"a": 12.901, "b": 6.223, "c": 9.229, "beta": 127.75}, "sites": [["C", "4e", 0, 0.1156, 0.25], ["C", "8f", 0.0833, 0.2201, 0.9039], ["C", "8f", 0.0886, -0.0039, 0.9127], ["C", "8f", 0.1847, 0.1169, 0.5912], ["H", "4e", 0, 0.2906, 0.25], ["H", "8f", 0.1496, 0.3142, 0.0277], ["H", "8f", 0.1624, 0.0851, 0.686], ["H", "8f", 0.1812, 0.2903, 0.5717], ["H", "8f", 0.2151, 0.4384, 0.3429], ["N", "4e", 0, 0.669, 0.25]], "relaxed_in": "r²SCAN+rVV10", "starting_structure": "a measured one from the Crystallography Open Database"}, "ground_state": {"method": "r²SCAN+rVV10", "program": "our DFT code", "energy_above_hull_meV_per_atom": 128, "magnetic_order": "none"}, "notes_on_the_results": {"notes": ["The remaining notes are on the crystal's structure and ground state.", "Its volume ends 8% smaller than in the measured structure from which it began. The calculation leaves out thermal and zero-point expansion."]}, "run_times": {"this_property": ["Our DFT code, r²SCAN+rVV10 single point with Bader charges (34 atoms, 144 k-points): 22 s on 16 vCPUs (AMD EPYC)."]}}